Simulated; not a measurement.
{"formula": "Ta2CTeS", "space_group": "P3m1", "property": "one free layer's structure and bands, and the energy to peel it off the crystal", "method": {"name": "r²SCAN+rVV10", "program": "dft", "known_error": "In our tests its exfoliation energies lay within the wide scatter of measurements for three crystals and 35% under the one measurement for a fourth, and of gapless layers only graphene has been compared, whose work function it put 0.3 eV too low."}, "notes": ["The layer is polar, so its work functions are for its lower face and then its upper one, by the heights in its structure.", "The layer's values leave out spin–orbit coupling.", "The shortest contact between the crystal's layers is Te–S.", "The layer was relaxed with about 14 Å of vacuum between its images, keeping its symmetry, and wasn't tested for distortions or unstable vibrations. Its cell is converged to about 0.3% by its stress, with any steps made between relaxations in fixed cells.", "The space group and the ground state are the bulk crystal's, as are the sizes of the errors in the later notes, though their warnings about the method hold for the layer too."], "caution": "Some of these results are doubtful; see the notes after them.", "values": {"exfoliation_energy_meV_per_Å2": 31.3, "exfoliation_energy_meV_per_atom": 60, "layer_band_gap_eV": 0.0, "layer_states_at_fermi_level_per_eV_per_atom": 0.21, "layer_band_overlap_eV": 0.32, "layer_work_function_eV": [5.61, 4.13], "layer_step_in_vacuum_level_eV": 1.48, "layer_magnetic_order": "none", "layer_thickness_between_outermost_nuclei_Å": 5.92, "layer_strain_when_freed_percent": 0.0, "layer_spacing_in_the_crystal_Å": 9.15, "shortest_contact_between_layers_Å": 3.75}, "structure": {"free_layer": {"layer_group_in_its_standard_setting": "p3m1", "cell": {"a": 3.336, "b": 3.336, "gamma": 120.0}, "columns": ["element", "x", "y", "height_Å"], "atoms": [["Ta", 0.3333, 0.6667, -1.384], ["Ta", 0.0, 0.0, 0.89], ["C", 0.6667, 0.3333, -0.203], ["Te", 0.3333, 0.6667, 2.959], ["S", 0.0, 0.0, -2.959]], "relaxed_in": "r²SCAN+rVV10"}, "bulk_crystal": {"cell": {"a": 3.336, "c": 9.148}, "sites": [["Ta", "1a", 0, 0, 0], ["Ta", "1b", "1/3", "2/3", 0.2482], ["C", "1c", "2/3", "1/3", 0.1286], ["Te", "1a", 0, 0, 0.4749], ["S", "1b", "1/3", "2/3", 0.8272]], "relaxed_in": "r²SCAN+rVV10", "starting_structure": "a calculated one from the Open Quantum Materials Database"}}, "ground_state": {"method": "r²SCAN+rVV10", "program": "dft", "energy_above_hull_meV_per_atom": 0, "magnetic_order": "none"}, "notes_on_the_results": {"notes": ["The layer's bands overlap only slightly, and the method makes gaps too narrow, so the real layer may have one."]}, "run_times": {"this_property": ["r²SCAN+rVV10 single point, 8 runs (5 atoms): from 13 s (289 k-points, cell with vacuum) to 52 s (2,312 k-points) on 4 vCPUs (AMD EPYC), summing to 4.0 min.", "r²SCAN+rVV10 single point (5 atoms, 2,312 k-points): 35 s on 16 vCPUs (AMD EPYC).", "r²SCAN+rVV10 relaxation in a fixed cell, 2 runs (5 atoms, 289 k-points, cell with vacuum, 5 steps): 7 to 10 s each on 16 vCPUs (AMD EPYC).", "r²SCAN+rVV10 single point with band energies, 2 runs (5 atoms, 289 k-points, cell with vacuum): 15 s (bands at 172 k-points) and 15 s (bands at 439 k-points) on 16 vCPUs (AMD EPYC).", "r²SCAN+rVV10 single point with band energies (5 atoms, 289 k-points, bands at 62 k-points, cell with vacuum): 18 s on 4 vCPUs (AMD EPYC).", "Together these used 39 vCPU-minutes."]}}